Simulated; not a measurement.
{"formula": "Cs6Fe3Br14", "space_group": "P1", "property": "band gap", "method": {"name": "HSE06, without phonons or spin–orbit coupling", "program": "dft", "known_error": "In our tests on 44 magnetic insulators of 3d metals, HSE06 missed the measured gap, mostly an edge of absorption, by 0.7 eV on average, and was usually too wide."}, "notes": ["The least direct gap is taken within one spin.", "HSE06 can hold up moments and open a false gap in a compound that is really a metal, as many with one d electron or a mixed valence are.", "Coordinates of k are in the reciprocal axes of the conventional cell.", "The remaining notes are on the crystal's structure and ground state.", "r²SCAN+U+rVV10 can choose the wrong magnetic order, or give one to a crystal that really has none.", "With a U, an order of the d orbitals can distort a crystal far more than it really does."], "caution": "The crystal's structure or ground state is in some doubt; see the notes after the results.", "structure": {"cell": {"a": 6.475, "b": 12.596, "c": 12.653, "alpha": 60.22, "beta": 89.46, "gamma": 89.6}, "sites": [["Cs", "1a", 0, 0, 0], ["Cs", "1a", 0.0015, 0.4873, 0.4099], ["Cs", "1a", 0.4468, 0.2242, 0.1362], ["Cs", "1a", 0.4508, 0.7279, 0.5372], ["Cs", "1a", 0.4705, 0.1254, 0.6299], ["Cs", "1a", 0.9975, 0.5941, 0.8937], ["Fe", "1a", 0.017, 0.0247, 0.434], ["Fe", "1a", 0.5361, 0.6916, 0.1035], ["Fe", "1a", 0.7233, 0.3595, 0.7686], ["Br", "1a", 0.1206, 0.895, 0.6494], ["Br", "1a", 0.1236, 0.9446, 0.2987], ["Br", "1a", 0.1263, 0.2376, 0.363], ["Br", "1a", 0.1711, 0.6907, 0.1029], ["Br", "1a", 0.4977, 0.4841, 0.8395], ["Br", "1a", 0.5012, 0.1648, 0.8912], ["Br", "1a", 0.5024, 0.4292, 0.5749], ["Br", "1a", 0.6386, 0.0249, 0.4282], ["Br", "1a", 0.6459, 0.7644, 0.2326], ["Br", "1a", 0.6485, 0.8228, 0.9022], ["Br", "1a", 0.6528, 0.4901, 0.1744], ["Br", "1a", 0.9423, 0.2916, 0.962], ["Br", "1a", 0.9439, 0.554, 0.6439], ["Br", "1a", 0.9516, 0.2358, 0.7004]], "relaxed_in": "r²SCAN+U+rVV10 (U = 2.5 eV on Fe)", "starting_structure": "a calculated one from the Alexandria database"}, "values": {"band_gap_eV": 1.17, "gap_type": "between opposite spins", "valence_top_at": "zone-boundary point k = (0, 0.5, 0)", "conduction_bottom_at": "zone-boundary point k = (0.5, 0.5, 0.5)", "least_direct_gap_eV": 1.77, "least_direct_gap_at": "Γ", "sizes_of_the_largest_moments_within_atomic_spheres_μB": {"Fe": 4.1, "Br": 0.14}}, "ground_state": {"method": "r²SCAN+U+rVV10", "program": "dft", "energy_above_hull_meV_per_atom": 52, "band_gap_eV": 0.56, "magnetic_order": "ferrimagnetic", "kind_of_order_is_decided_in_this_method": false}, "notes_on_the_results": {"notes": ["The valence top is in the minority spin, and the conduction bottom in the other.", "The remaining notes are on the crystal's structure and ground state.", "The crystal's relaxation began in space group P3 with 23 atoms in the primitive cell, and didn't keep that symmetry.", "The magnetic order is undecided, since the lowest states are too close to rank with confidence."]}, "run_times": {"this_property": ["HSE06 single point with band energies (23 atoms, 8 k-points, bands at 4 k-points, spin-polarised): 2.4 min on 32 vCPUs (Intel Xeon)."]}}